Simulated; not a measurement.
{"formula": "YCr3(BO3)4", "space_group": "R32", "property": "dielectric response", "method": {"name": "r²SCAN+U (U = 1 eV on Cr) finite displacements for the vibrations and the Born charges, by forces and Berry phases, and HSE06 perturbation theory for the electronic permittivity, at 0 K, in its magnetic order", "program": "dft", "known_error": "In our tests of this method on magnetic insulators in which HSE06 gave a value, most of them with a U, the electronic permittivity was typically 5% from the measured one (12 crystals, whose mean errors reached 10%), and the static one typically 7% (15, many measured at room temperature, whose mean errors reached 21%)."}, "notes": ["Perturbation theory here doesn't take r²SCAN with spin, so the electronic permittivity is HSE06's, on the same structure.", "The indices and the reflectance, at normal incidence, hold well below the gap and above the vibrations, and the polarisability is by Clausius and Mossotti's relation. A single permittivity is a mean over directions, and the single index and the reflectance follow from the mean electronic permittivity. The principal indices are listed lowest first, and the birefringence is their spread.", "Tensors have x along a and y in the plane of a and b, and a Born tensor is that of the atom at its site's listed position, with a row for each direction of the field. An element's sites are numbered in the structure's order.", "The listed frequencies are harmonic, at Γ and transverse, with each degenerate set given once. Stability away from Γ wasn't calculated.", "The static permittivity is for a cell that keeps its shape, so it leaves out any part from a piezoelectric strain.", "The remaining notes are on the crystal's structure and ground state.", "In our tests on oxides, the gap in r²SCAN with a U missed measured ones by 0.5 eV on average, and was about as often too wide as too narrow.", "r²SCAN+U can choose the wrong magnetic order, or give one to a crystal that really has none."], "values": {"static_permittivity": 10.0, "electronic_permittivity": 3.69, "ionic_permittivity": 6.33, "refractive_index": 1.92, "principal_refractive_indices": [1.862, 1.949, 1.949], "birefringence": 0.087, "reflectance_below_the_gap": 0.099, "electronic_polarisability_Å3_per_formula_unit": 21.9, "static_permittivity_tensor": [[9.86, 0, 0], [0, 9.86, 0], [0, 0, 10.3]], "electronic_permittivity_tensor": [[3.8, 0, 0], [0, 3.8, 0], [0, 0, 3.47]], "born_charges_e": [{"site": "Y", "mean": 3.9, "tensor": [[3.89, 0, 0], [0, 3.89, 0], [0, 0, 3.92]]}, {"site": "Cr", "mean": 3.34, "tensor": [[3.26, 0, 0], [0, 3.13, 0.01], [0, -0.01, 3.63]]}, {"site": "B1", "mean": 2.61, "tensor": [[3.56, 0, 0], [0, 3.56, 0], [0, 0, 0.72]]}, {"site": "B2", "mean": 2.44, "tensor": [[3.12, 0, 0], [0, 3.19, 0.04], [0, 0.23, 1.02]]}, {"site": "O1", "mean": -1.99, "tensor": [[-2.96, 0, 0], [0, -1.48, -0.37], [0, -0.38, -1.52]]}, {"site": "O2", "mean": -1.98, "tensor": [[-3.08, 0, 0], [0, -1.35, -0.52], [0, -0.45, -1.51]]}, {"site": "O3", "mean": -1.99, "tensor": [[-2.77, -0.14, -0.38], [-0.19, -1.63, -0.52], [-0.4, -0.45, -1.58]]}], "infrared_active_frequencies_cm-1": [82, 109, 196, 201, 221, 222, 260, 263, 281, 293, 311, 329, 341, 373, 418, 442, 443, 474, 484, 601, 653, 662, 680, 690, 735, 743, 989, 1221, 1248, 1312, 1328], "permittivity_that_each_adds": [1.0, 1.52, 0.05, 0.0, 0.01, 0.01, 0.27, 0.05, 0.03, 0.33, 0.01, 0.28, 0.11, 0.0, 0.07, 0.26, 0.22, 0.93, 0.08, 0.0, 0.0, 0.0, 0.26, 0.03, 0.01, 0.04, 0.0, 0.51, 0.01, 0.01, 0.2], "other_optical_frequencies_cm-1": [213, 344, 508, 649, 985, 1006, 1240], "highest_polar_longitudinal_frequency_cm-1": 1449}, "structure": {"cell": {"a": 9.474, "c": 7.484}, "sites": [["Y", "3a", 0, 0, 0], ["Cr", "9d", 0.5547, 0, 0], ["B", "3b", 0, 0, 0.5], ["B", "9e", 0.4441, 0, 0.5], ["O", "9e", 0.5897, 0, 0.5], ["O", "9e", 0.8549, 0, 0.5], ["O", "18f", 0.0283, 0.2134, 0.1814]], "relaxed_in": "r²SCAN+U (U = 1 eV on Cr)", "starting_structure": "a guess, made by putting other elements into a known structure and scaling its cell"}, "ground_state": {"method": "r²SCAN+U", "program": "dft", "energy_above_hull_meV_per_atom": 14, "magnetic_order": "ferromagnetic"}, "notes_on_the_results": {"notes": ["Of the 6.33 that the ions add to the mean permittivity, 1.52 comes from the vibration at 109 cm⁻¹ (kinetic energy 59% Y, 27% O and 12% Cr), 1.00 from that at 82 cm⁻¹ (45% O, 43% Y and 10% Cr) and 0.93 from that at 474 cm⁻¹ (51% O and 44% Cr). The polar vibrations' mean frequency, weighted by what each adds and taken over inverse squares, is 145 cm⁻¹.", "The lowest optical vibration's kinetic energy is 45% O, 43% Y and 10% Cr, and the highest one's 73% B and 26% O.", "For comparison, the crystal was relaxed again and calculated wholly in PBEsol, with a U of 2.8 eV on Cr. Its volume there is 0.6% smaller. Its gap on the k-mesh is then 2.72 eV. That gives a mean electronic permittivity of 4.38 and a static one of 10.9, with the lowest vibration at 80 cm⁻¹. That relaxation, and any run in PBEsol with phonons or Berry phases, count in this record's times, but not in its values."]}, "run_times": {"this_property": ["r²SCAN+U finite-difference Γ-point phonons with their ground state (20 atoms, 54 k-points, spin-polarised): 3.2 min on 16 vCPUs (Intel Xeon).", "r²SCAN+U single point with Berry-phase polarisation, 9 runs (20 atoms, 4×4×4 k-mesh, spin-polarised): 16 to 32 s each on 4 vCPUs, summing to 4.3 min.", "r²SCAN+U single point with Berry-phase polarisation, 16 runs (20 atoms, 4×4×4 k-mesh, spin-polarised): 13 to 32 s each on 16 vCPUs, summing to 5.0 min.", "HSE06 single point (20 atoms, 3×3×3 k-mesh, spin-polarised): 42 s on 16 vCPUs (Intel Xeon).", "HSE06 DFPT permittivity and Born charges with their ground state (20 atoms, 3×3×3 k-mesh, further k-points of its own for the field's response, spin-polarised): 3.1 min on 32 vCPUs (Intel Xeon).", "PBEsol+U single point, 2 runs (20 atoms, spin-polarised): 16 s (54 k-points) and 28 s (6×6×6 k-mesh) on 4 vCPUs (AMD EPYC).", "PBEsol+U relaxation (20 atoms, 54 k-points, spin-polarised, 6 steps): 21 s on 4 vCPUs (AMD EPYC).", "PBEsol+U single point with band energies (20 atoms, 6×6×6 k-mesh, bands at 63 k-points, spin-polarised): 27 s on 16 vCPUs (Intel Xeon).", "PBEsol+U single point with band energies (20 atoms, 6×6×6 k-mesh, bands at 9 k-points, spin-polarised): 33 s on 4 vCPUs (AMD EPYC).", "PBEsol+U DFPT Γ-point phonons, permittivity and Born charges with their ground state (20 atoms, 100 k-points, further k-points of its own for the field's response, spin-polarised): 2.9 min on 16 vCPUs (Intel Xeon).", "Together these used 5.3 vCPU-hours."]}}